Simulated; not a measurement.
{"formula": "GaTe", "space_group": "C2/m", "property": "point defect", "of": {"defect": "Ga vacancy", "site": ["Ga", "4i", 0.2604, 0, 0.6986]}, "method": {"name": "HSE06 supercell at one k-point, with the atoms held where r²SCAN+rVV10 left them after a search in PBEsol, and corrected for its size", "program": "VASP 6.6.1, with our DFT code for the band gap and the permittivities, and pydefect 0.10.1 for the correction", "known_error": "This sort of defect wasn't checked systematically, but donors' levels deeper than 0.1 eV were 0.3 eV from measured ones on average, and anion vacancies' 0.5 eV."}, "notes": ["Charges from +3 to −3 were calculated, in a supercell of 48 atoms whose images lie 10.7 Å apart. There, at one mean-value k-point, away from Γ, VASP relaxed 24 defect structures with PBEsol, and then, with r²SCAN+rVV10, the best at each charge that the defect held. A relaxation stops, often at its first step in the second functional, once it is predicted to gain under 4 meV more in the first or 8 meV in the second, and that gain is counted. One that runs out of steps may have up to 50 meV left. The size correction (after Kumagai and Oba) uses a static permittivity of 7.7 to 12.3 by axis. Of three sites it is on the one that is lowest at a charge of +1, by 0.13 and 0.62 eV in PBEsol. Its other charges were started only there, and on another site its levels may differ.", "Only the nearest neighbours are listed, so longer bonds may be left out.", "The remaining notes are on the crystal's structure and ground state.", "The gap in r²SCAN+rVV10 is typically 20 to 30% too narrow, by our tests."], "caution": "Some of these results are doubtful; see the notes after them.", "values": {"host_band_gap_eV": 1.68, "stable_charges": [0, -1, -2, -3], "further_charges_may_be_stable": true, "transition_levels": [{"charges": "0/-1", "above_valence_band_eV": null, "below_conduction_band_eV": null}, {"charges": "-1/-2", "above_valence_band_eV": 1.37, "below_conduction_band_eV": 0.31}, {"charges": "-2/-3", "above_valence_band_eV": 1.37, "below_conduction_band_eV": 0.31}]}, "structure": {"cell": {"a": 17.595, "b": 4.084, "c": 10.543, "beta": 105.3}, "sites": [["Ga", "4i", 0.0629, 0, 0.0824], ["Ga", "4i", 0.2604, 0, 0.6986], ["Ga", "4i", 0.3623, 0, 0.583], ["Te", "4i", 0.0409, 0, 0.3253], ["Te", "4i", 0.3395, 0, 0.3249], ["Te", "4i", 0.345, 0, 0.9482]], "relaxed_in": "r²SCAN+rVV10", "starting_structure": "a measured one from the Crystallography Open Database"}, "ground_state": {"method": "r²SCAN+rVV10", "program": "our DFT code", "energy_above_hull_meV_per_atom": 0, "magnetic_order": "none"}, "notes_on_the_results": {"notes": ["VASP then ran HSE06 on five of the defect's structures and on the perfect cell, with the atoms held. Those are the states that were stable in r²SCAN or might become so, and the hybrid hasn't tested any other charge. The valence-band top is the perfect cell's highest level, moved by r²SCAN's step from its k-point to the true top, and the gap of 1.7 eV is HSE06's by our DFT code. These values leave out spin–orbit coupling, which narrows the ground state's gap by 0.05 eV.", "A carrier is widely spread in the hybrid. In so small a cell its exchange with itself and the size correction then make its level too deep, so that isn't settled. In our tests such acceptors came out 0.15 to 0.35 eV deeper than measured.", "As the Fermi level rises through the gap, the defect's charge goes from 0 to −1, then −2, then −3. (0/−1) isn't settled, and came out 0.22 eV above the valence-band top and 1.46 eV below the conduction-band bottom. (−1/−2) lies 1.37 eV above the valence-band top and 0.31 eV below the conduction-band bottom. (−2/−3) lies 1.37 eV above the valence-band top and 0.31 eV below the conduction-band bottom. No positive state was found to be stable in the gap (though the crossing (+1/0) lies only 0.16 eV inside the valence band).", "Counting from the valence-band top, the study from r²SCAN+rVV10's energies, in the same gap, has (0/−1) shallow, about 0.051 eV from the valence-band top by a hydrogen-like model; (−1/−2) at 1.26 eV; (−2/−3) at 1.37 eV. Not all of that study's levels are settled.", "At a charge of 0, with one unpaired electron and 38% of the atoms' spin on one Te, one Te atom nearby moves 1.2 Å towards the site, and then has 3 Ga at 2.65 to 2.77 Å. At a charge of −1, one Ga atom nearby moves 1.2 Å, to lie between two empty sites, and then has 6 Te at 2.91 to 3.00 Å. At a charge of −2, with one unpaired electron and 35% of the atoms' spin on one Ga, one Ga atom nearby moves 1.2 Å, to lie between two empty sites, and then has 6 Te at 3.00 to 3.18 Å. At a charge of −3, one Ga atom nearby moves 1.2 Å, to lie between two empty sites, and then has 6 Te at 3.12 to 3.45 Å and 3 Ga at 3.73 to 3.76 Å.", "At a charge of 0 a carrier has a wide orbital, which in so small a cell gains up to 0.09 eV too much by exchange with itself, so it may be bound that much less.", "The study in r²SCAN has these doubts, which the hybrid hasn't tested. Two or more of the vacancy's holes can bond the anions around it in many ways, and the search began from few of those. In our tests on cations' vacancies a wider one lowered some states by over 1 eV, and changed the stable charges of 25 of 38, mostly by adding a positive one low in the gap. So at the charges that hold that many holes the energy may be too high, and a stable charge or a level may be missing or wrong.", "The charge −2 is stable by only 0.01 eV, which is within this method's error, so it may not be stable at all."]}, "run_times": {"this_property": ["Our DFT code, r²SCAN single point, 2 runs (12 atoms): 7 s (36 k-points) and 12 s (120 k-points) on 4 vCPUs (AMD EPYC).", "Our DFT code, r²SCAN single point with band energies (12 atoms, 36 k-points, bands at 63 k-points): 13 s on 16 vCPUs (AMD EPYC).", "Our DFT code, r²SCAN single point with band energies, 4 runs (12 atoms): from 7 s (36 k-points, bands at 11 k-points) to 15 s (60 k-points, bands at 4 k-points) on 4 vCPUs (AMD EPYC), summing to 44 s.", "Our DFT code, HSE06 single point with band energies (12 atoms, 60 k-points, bands at 5 k-points): 2.7 min on 32 vCPUs (AMD EPYC).", "Our DFT code, r²SCAN DFPT Γ-point phonons, permittivity and Born charges with their ground state (12 atoms, 60 k-points, further k-points of its own for the field's response): 3.0 min on 16 vCPUs (AMD EPYC).", "pydefect, finite-size charge corrections, 30 runs: 2 to 4 s each on 4 vCPUs, summing to 80 s.", "Its runs, timed or not, include those on the perfect crystal, and the semilocal search for the defect's structures."]}}